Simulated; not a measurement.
{"formula": "La2Pt5Ge", "space_group": "Cm", "property": "electric field gradients and quadrupole couplings", "method": {"name": "r²SCAN", "program": "dft", "known_error": "These runs use's own PAW data, which differ from the ground state's."}, "notes": ["The gradients are for atoms at rest. Vzz is the tensor's principal value of largest size. A coupling is the size of eQVzz/h, for the isotope's tabulated quadrupole moment Q (Stone, IAEA, INDC(NDS)-0833, 2021). A site's number counts its element's sites in the structure's order.", "Spin–orbit coupling is left out, which can move the gradients at and beside Pt. In our tests it moved some heavy elements' by next to nothing, and Bi's in Bi₂Se₃ by over half."], "caution": "Some of these results are doubtful; see the notes after them.", "structure": {"cell": {"a": 10.317, "b": 5.655, "c": 6.782, "beta": 120.96}, "sites": [["La", "2a", 0, 0, 0], ["La", "2a", 0.4516, 0, 0.3985], ["Pt", "2a", 0.0135, 0, 0.5325], ["Pt", "4b", 0.2259, 0.2436, 0.9111], ["Pt", "4b", 0.2402, 0.2452, 0.5123], ["Ge", "2a", 0.7488, 0, 0.2181]], "relaxed_in": "r²SCAN", "starting_structure": "a calculated one from the Alexandria database"}, "values": {"sites": {"La1": {"Vzz_1e21_V_per_m2": 14.2, "asymmetry": 0.32, "isotope": "139La", "quadrupole_coupling_size_MHz": 70.6, "highest_NQR_line_MHz": 15.0}, "La2": {"Vzz_1e21_V_per_m2": 10.3, "asymmetry": 0.15, "isotope": "139La", "quadrupole_coupling_size_MHz": 51.2, "highest_NQR_line_MHz": 10.9}, "Pt1": {"Vzz_1e21_V_per_m2": 17.6, "asymmetry": 0.7, "Vzz_axis": "along b"}, "Pt2": {"Vzz_1e21_V_per_m2": 31.1, "asymmetry": 0.49, "Vzz_axis": "at 83° to its shortest bond (to Ge)"}, "Pt3": {"Vzz_1e21_V_per_m2": 18.5, "asymmetry": 0.99}, "Ge": {"Vzz_1e21_V_per_m2": 6.34, "asymmetry": 0.91, "isotope": "73Ge", "quadrupole_coupling_size_MHz": 30.0, "highest_NQR_line_MHz": 4.65}}}, "ground_state": {"method": "r²SCAN", "program": "dft", "energy_above_hull_meV_per_atom": 74, "magnetic_order": "none"}, "notes_on_the_results": {"notes": ["By Löwdin's projections in the DFT code, Pt1's d orbitals hold 8.99 electrons, and dxy + dx²−y² − (dxz + dyz)/2 − dz² is −0.04, with z along the axis of Vzz; Pt2's d orbitals hold 9.03 electrons, and dxy + dx²−y² − (dxz + dyz)/2 − dz² is −0.08, with z along the axis of Vzz; Pt3's d orbitals hold 9.03 electrons, and dxy + dx²−y² − (dxz + dyz)/2 − dz² is −0.07, with z along the axis of Vzz. These counts move charge from anions to cations, so they compare only between sites with like neighbours, and to about 0.03 electron. A positive imbalance makes Vzz more positive, but uneven p orbitals, which aren't counted, often outweigh it.", "The gradient at Pt1, Pt2 and Pt3 is what is left of large parts that cancel.", "At La1, La2 and Ge, a coarser mesh of k-points may change the gradient by up to a quarter, or by 0.04 × 10²¹ V/m² where it is small.", "We haven't compared a gradient at Pt1, Pt2 and Pt3 with measurement, so the known error doesn't cover it.", "Where the asymmetry is near 1, Vzz's sign and axis say little."]}, "run_times": {"this_property": ["r²SCAN single point with electric field gradients (8 atoms, 2,400 k-points): 2.1 min on 16 vCPUs (Intel Xeon).", "r²SCAN single point with electric field gradients on a coarser k-mesh as a check (8 atoms, 1,152 k-points): 4.7 min on 4 vCPUs (Intel Xeon).", "r²SCAN single point (8 atoms, 567 k-points): 21 s on 16 vCPUs (AMD EPYC).", "Together these used 58 vCPU-minutes."]}}